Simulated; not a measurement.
{"formula": "CeTe3", "space_group": "Cmcm", "property": "cell", "units": {"volume": "Å³ per atom", "a": "Å", "b": "Å", "c": "Å"}, "notes": ["A calculated cell leaves out zero-point and thermal expansion, unless its method names them.", "The starting structure is a calculated one from the Materials Project, with 8 atoms in the primitive cell.", "Each ground state has the lowest of a few collinear magnetic orders, which needn't be the real crystal's.", "A method without structure_from relaxed the crystal itself. Its time sums all of its runs on this crystal, with any search of magnetic orders. A method with structure_from starts from that ground state, whose runs its time leaves out, and so does one with relaxed_again_from, which then relaxes the crystal by its own method. Runs on elements and free atoms, which many crystals share, are mostly left out too. Machines differ, so like runs' times can differ severalfold. K-points are counted before symmetry."], "notes_on_several_methods": [{"methods": ["LDA", "AM05", "BLYP", "PBE", "PBEsol", "revPBE", "RPBE", "BEEF-vdW", "optB86b-vdW", "optB88-vdW", "PBE+D3", "rev-vdW-DF2", "revPBE+D3", "rVV10", "vdW-DF-cx", "vdW-DF3-opt2", "LAK", "MS2", "revTPSS", "r²SCAN", "r²SCAN+D3", "r²SCAN+D4", "r²SCAN+rVV10", "SCAN"], "note": "The ground state's runs didn't search the filling of the open d or f shell, so a state of lower energy, perhaps with a gap, may have been missed."}], "calculated": {"the local density approximation": [{"method": "LDA", "program": "our DFT code", "values": {"volume": 29.02, "a": 4.329, "b": 24.778, "c": 4.329}, "magnetic_order": "antiferromagnetic, undecided", "vCPU_hours": 23, "longest_run": "Our DFT code, LDA relaxation (32 atoms, 144 k-points, spin-polarised, 4 steps): 41 min on 16 vCPUs (AMD EPYC)"}], "GGAs": [{"method": "AM05", "program": "VASP 6.6.1", "values": {"volume": 31.07, "a": 4.355, "b": 26.201, "c": 4.357}, "magnetic_order": "antiferromagnetic, undecided"}, {"method": "BLYP", "program": "our DFT code", "caution": "Some of these results are doubtful; see the notes after them.", "values": {"volume": 48.27, "a": 4.505, "b": 37.599, "c": 4.559}, "magnetic_order": "ferromagnetic, undecided", "vCPU_hours": 19, "longest_run": "Our DFT code, BLYP relaxation (8 atoms, 432 k-points, spin-polarised, cell with vacuum, 5 steps): 17 min on 16 vCPUs (Intel Xeon)", "notes_on_the_results": {"notes": ["Its relaxation moved far from the starting structure, so its bonding may differ from the real crystal's.", "Its layers, chains or molecules are all but unbound in this functional, so its volume probably depends on where the relaxation stopped."]}}, {"method": "PBE", "program": "our DFT code", "values": {"volume": 33.19, "a": 4.417, "b": 27.145, "c": 4.429}, "magnetic_order": "antiferromagnetic, undecided", "vCPU_hours": 5.0, "longest_run": "Our DFT code, PBE relaxation (8 atoms, 495 k-points, spin-polarised, 6 steps): 2.6 min on 16 vCPUs (AMD EPYC)"}, {"method": "PBEsol", "program": "our DFT code", "values": {"volume": 29.9, "a": 4.357, "b": 25.209, "c": 4.356}, "magnetic_order": "antiferromagnetic, undecided", "vCPU_hours": 11, "longest_run": "Our DFT code, PBEsol relaxation (16 atoms, 192 k-points, spin-polarised, 4 steps): 7.6 min on 16 vCPUs (Intel Xeon)"}, {"method": "revPBE", "program": "our DFT code", "caution": "Some of these results are doubtful; see the notes after them.", "values": {"volume": 39.71, "a": 4.432, "b": 32.006, "c": 4.479}, "magnetic_order": "antiferromagnetic", "vCPU_hours": 6.6, "longest_run": "Our DFT code, revPBE relaxation (8 atoms, 432 k-points, spin-polarised, 8 steps): 6.3 min on 16 vCPUs (Intel Xeon)", "notes_on_the_results": {"notes": ["Its relaxation moved far from the starting structure, so its bonding may differ from the real crystal's.", "Its layers, chains or molecules are all but unbound in this functional, so its volume probably depends on where the relaxation stopped."]}}, {"method": "RPBE", "program": "our DFT code", "caution": "Some of these results are doubtful; see the notes after them.", "values": {"volume": 37.97, "a": 4.444, "b": 30.458, "c": 4.489}, "magnetic_order": "antiferromagnetic, undecided", "vCPU_hours": 6.3, "longest_run": "Our DFT code, RPBE relaxation (8 atoms, 432 k-points, spin-polarised, 9 steps): 4.0 min on 16 vCPUs (AMD EPYC)", "notes_on_the_results": {"notes": ["Its relaxation moved far from the starting structure, so its bonding may differ from the real crystal's."]}}], "GGAs with dispersion forces": [{"method": "BEEF-vdW", "program": "VASP 6.6.1", "values": {"volume": 32.92, "a": 4.454, "b": 26.541, "c": 4.456}, "magnetic_order": "antiferromagnetic, undecided"}, {"method": "optB86b-vdW", "program": "VASP 6.6.1", "values": {"volume": 30.78, "a": 4.409, "b": 25.328, "c": 4.41}, "magnetic_order": "ferromagnetic, undecided"}, {"method": "optB88-vdW", "program": "VASP 6.6.1", "values": {"volume": 31.89, "a": 4.439, "b": 25.888, "c": 4.44}, "magnetic_order": "antiferromagnetic"}, {"method": "PBE+D3", "program": "our DFT code", "values": {"volume": 29.87, "a": 4.361, "b": 25.059, "c": 4.373}, "magnetic_order": "antiferromagnetic, undecided", "vCPU_hours": 4.6, "longest_run": "Our DFT code, PBE+D3 single point (8 atoms, 160 k-points, spin-polarised, light settings): 4.0 min on 4 vCPUs (Intel Xeon)"}, {"method": "rev-vdW-DF2", "program": "VASP 6.6.1", "values": {"volume": 30.92, "a": 4.404, "b": 25.477, "c": 4.41}, "magnetic_order": "antiferromagnetic"}, {"method": "revPBE+D3", "program": "our DFT code", "values": {"volume": 29.04, "a": 4.342, "b": 24.597, "c": 4.35}, "magnetic_order": "antiferromagnetic, undecided", "vCPU_hours": 64, "longest_run": "Our DFT code, revPBE+D3 relaxation (16 atoms, 192 k-points, spin-polarised, 4 steps): 38 min on 32 vCPUs (Intel Xeon)"}, {"method": "rVV10", "program": "VASP 6.6.1", "values": {"volume": 32.77, "a": 4.476, "b": 26.145, "c": 4.481}, "magnetic_order": "antiferromagnetic, undecided"}, {"method": "vdW-DF-cx", "program": "VASP 6.6.1", "values": {"volume": 30.04, "a": 4.383, "b": 25.014, "c": 4.384}, "magnetic_order": "ferromagnetic, undecided"}, {"method": "vdW-DF3-opt2", "program": "VASP 6.6.1", "values": {"volume": 30.7, "a": 4.397, "b": 25.371, "c": 4.403}, "magnetic_order": "antiferromagnetic"}], "meta-GGAs": [{"method": "LAK", "program": "VASP 6.6.1", "values": {"volume": 34.45, "a": 4.486, "b": 27.585, "c": 4.454}, "magnetic_order": "antiferromagnetic, undecided"}, {"method": "MS2", "program": "VASP 6.6.1", "notes": ["In our tests on magnetic metals, MS2's runs in VASP on one structure settled in states up to 0.17 eV per atom apart."], "values": {"volume": 31.17, "a": 4.35, "b": 26.206, "c": 4.375}, "magnetic_order": "antiferromagnetic, undecided"}, {"method": "revTPSS", "program": "VASP 6.6.1", "values": {"volume": 30.83, "a": 4.385, "b": 25.618, "c": 4.391}, "magnetic_order": "antiferromagnetic, undecided"}, {"method": "r²SCAN", "program": "our DFT code", "values": {"volume": 32.51, "a": 4.414, "b": 26.705, "c": 4.413}, "magnetic_order": "antiferromagnetic, undecided", "vCPU_hours": 156, "longest_run": "Our DFT code, r²SCAN relaxation (16 atoms, 168 k-points, spin-polarised, 4 steps): 90 min on 32 vCPUs (AMD EPYC)"}, {"method": "r²SCAN", "program": "VASP 6.6.1", "values": {"volume": 32.43, "a": 4.418, "b": 26.576, "c": 4.419}, "magnetic_order": "antiferromagnetic, undecided"}, {"method": "r²SCAN+D3", "program": "our DFT code", "values": {"volume": 31.4, "a": 4.39, "b": 26.1, "c": 4.385}, "magnetic_order": "antiferromagnetic, undecided", "vCPU_hours": 17, "longest_run": "Our DFT code, r²SCAN+D3 relaxation (16 atoms, 96 k-points, spin-polarised, 6 steps): 16 min on 32 vCPUs (Intel Xeon)"}, {"method": "r²SCAN+D4", "program": "our DFT code", "values": {"volume": 31.76, "a": 4.398, "b": 26.29, "c": 4.395}, "magnetic_order": "antiferromagnetic, undecided", "vCPU_hours": 20, "longest_run": "Our DFT code, r²SCAN+D4 relaxation (16 atoms, 96 k-points, spin-polarised, 6 steps): 25 min on 32 vCPUs (Intel Xeon)"}, {"method": "r²SCAN+rVV10", "program": "our DFT code", "values": {"volume": 31.48, "a": 4.394, "b": 26.108, "c": 4.39}, "magnetic_order": "antiferromagnetic, undecided", "vCPU_hours": 33, "longest_run": "Our DFT code, r²SCAN+rVV10 relaxation (16 atoms, 96 k-points, spin-polarised, 6 steps): 40 min on 32 vCPUs (Intel Xeon)"}, {"method": "SCAN", "program": "VASP 6.6.1", "values": {"volume": 31.69, "a": 4.393, "b": 26.255, "c": 4.395}, "magnetic_order": "antiferromagnetic, undecided"}], "hybrid functionals": [{"method": "HSE06+D3", "program": "our DFT code", "values": {"volume": 29.25, "a": 4.289, "b": 25.428, "c": 4.291}, "magnetic_order": "ferromagnetic, undecided", "vCPU_hours": 72, "longest_run": "Our DFT code, r²SCAN+rVV10 relaxation (16 atoms, 96 k-points, spin-polarised, 6 steps): 40 min on 32 vCPUs (Intel Xeon)"}]}, "without_a_value": [{"methods": ["HSEsol in our DFT code", "PBE0 in our DFT code", "B3LYP in our DFT code", "r²SCANh in our DFT code", "r²SCAN0 in our DFT code", "OFR2 in VASP"], "why": "It gave no result. The electrons did not reach self-consistency."}, {"methods": ["vdW-DF2 in VASP"], "why": "It gave no result. The electrons settled in another state when the bands were calculated."}]}